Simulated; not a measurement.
{"formula": "RbNbB2O6", "space_group": "Pmn2_1", "property": "large polarons", "method": {"name": "r²SCAN, by Fröhlich's model and Feynman's solution of it, from the band masses, the Born charges and the vibrations at Γ", "program": "dft", "known_error": "In our tests on six simple semiconductors and halides, the electrons' coupling lay within 20% of the value that follows from measurements in five (listed by Devreese, arXiv:cond-mat/0004497) and was half of it in CuCl (whose measured phonon we took from memory), and holes, edges of d or f bands and compounds of Pb, Bi or Po weren't tested."}, "notes": ["Masses are in electron masses, at the polar phonons' energy from each band edge, and α is the Fröhlich coupling. The model leaves out short-range forces, which can trap a carrier whatever its α.", "Here k is in the reciprocal vectors of the cell that is given.", "The remaining notes are on the crystal's structure and ground state.", "In a wide-gap oxide of Ti, V, Nb, Ta, Mo or W, the gap in r²SCAN is typically 0 to 15% below the measured edge of absorption, by our tests."], "caution": "Some of these results are doubtful; see the notes after them.", "structure": {"cell": {"a": 7.482, "b": 3.971, "c": 9.471}, "sites": [["Rb", "2a", 0, 0.0467, 0], ["Nb", "2a", 0, 0.3229, 0.3962], ["B", "4b", 0.1652, 0.5172, 0.6837], ["O", "2a", 0, 0.5483, 0.7515], ["O", "2a", 0, 0.8714, 0.3972], ["O", "4b", 0.1811, 0.3862, 0.5525], ["O", "4b", 0.1906, 0.368, 0.2555]], "relaxed_in": "r²SCAN", "starting_structure": "a calculated one from the Materials Cloud three-dimensional crystals database, as copied in the data set Massive Atomic Diversity"}, "values": {"electron_frohlich_coupling": 3.87, "electron_polaron_binding_meV": 265, "electron_polaron_mass_m_e": 3.1, "hole_frohlich_coupling": null, "hole_polaron_binding_meV": null, "hole_polaron_mass_m_e": null, "mean_longitudinal_polar_phonon_meV": 64}, "ground_state": {"method": "r²SCAN", "program": "dft", "energy_above_hull_meV_per_atom": 0, "magnetic_order": "none"}, "notes_on_the_results": {"notes": ["ε∞ is 3.16 and ε₀ is 10.1, and 1/ε∞ − 1/ε₀, as a mean over directions, is 0.217. The longitudinal polar modes that screen most lie between 11 and 180 meV. One mean stands for them only roughly.", "Electrons, at Γ: the conductivity mass is 1.2, and α uses ⟨√m⟩² = 1.2. Summed over the polar modes, α is 3.87, and with a mean phonon of 65 meV the length √(ħ/2mω) is 6.9 Å. The polaron is bound by 265 meV, and its mass is 3.1. Another valley at the zone-boundary point k = (0.5, 0, 0.5), 0.14 eV further from the gap, is left out.", "Holes, at the zone-boundary point k = (0, 0.5, 0): the conductivity mass is 2.0, and α uses ⟨√m⟩² = 3.0, over 2 bands. Summed over the polar modes, α is 6.11, and with a mean phonon of 65 meV the length √(ħ/2mω) is 4.4 Å. The polaron is bound by 444 meV, and its mass is 23. The bands' mixing, which is left out, would make the polaron heavier. By direction and band, the masses run from about 1.2 to 21 or more, so one mass stands for them only roughly. The polaron's binding and mass are unsure, since so strongly coupled a carrier may well trap itself and hop, which a large polaron's model doesn't describe. None of these numbers for the holes counts as a value, since in r²SCAN another valley at the zone-boundary point k = (0.5, 0.5, 0.5), or a flat stretch of the band, lies within 0.05 eV of their edge, and the model leaves that out.", "The lowest vibration at Γ, at 16 cm⁻¹, is too near zero to tell whether the crystal would distort."]}, "run_times": {"this_property": ["r²SCAN DFPT Γ-point phonons, permittivity and Born charges with their ground state (20 atoms, 36 k-points, further k-points of its own for the field's response): 49 s on 16 vCPUs (AMD EPYC).", "r²SCAN single point with band energies, 2 runs (20 atoms, 36 k-points, bands at 56 k-points): 13 s each on 16 vCPUs (AMD EPYC).", "r²SCAN single point with band energies, 5 runs (20 atoms, 36 k-points): from 11 s (bands at 4 k-points) to 19 s (bands at 14 k-points) on 4 vCPUs (AMD EPYC), summing to 75 s.", "Together these used 25 vCPU-minutes."]}}